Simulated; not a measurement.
{"formula": "Ca2Cu3Si", "space_group": "R-3m", "property": "relaxed structure and formation energy", "method": {"name": "r²SCAN", "program": "dft", "known_error": "On alloys and other crystals with few anions or none in our tests, it missed measured formation enthalpies by 0.05 eV per atom and volumes by 1.5% on average. Its competing phases and elements may have used any of our builds. Put on one zero, their energies agreed within 0.13 meV per atom in nine of ten, but about one magnetic run in fifty ended in another state."}, "notes": ["A learned potential took the relaxation's first steps, and DFT finished it. No distortion of lower symmetry was looked for, except any that an order of spins or orbitals brings, so the crystal may be unstable against one.", "The hull is built from a list of measured and predicted phases of these elements, in the same method. Most of those were relaxed by a learned potential and then loosely by DFT, which in a few left the potential's cell as it was.", "In our tests the cohesive energies of 22 transition metals missed by 0.4 eV per atom on average, and a compound carries its elements' errors in proportion.", "The states at the Fermi level are averaged over about 0.1 eV.", "The formation energy is relative to fcc Ca, fcc Cu and diamond Si."], "structure": {"cell": {"a": 5.307, "c": 12.523}, "sites": [["Ca", "6c", 0, 0, 0.3742], ["Cu", "9d", 0.5, 0, 0.5], ["Si", "3a", 0, 0, 0]], "relaxed_in": "r²SCAN", "before_relaxation": {"source": "a calculated one from the Alexandria database", "space_group": "R-3m", "cell": {"a": 5.348, "c": 12.655}, "sites": [["Ca", "6c", 0, 0, 0.3743], ["Cu", "9d", 0.5, 0, 0.5], ["Si", "3a", 0, 0, 0]]}}, "values": {"formation_energy_eV_per_atom": -0.209, "energy_above_hull_meV_per_atom": 94, "cohesive_energy_eV_per_atom": 3.63, "band_gap_eV": 0.0, "states_at_fermi_level_per_eV_per_atom": 0.41, "unenhanced_sommerfeld_coefficient_mJ_per_K2_per_mol_of_atoms": 0.96, "density_g_per_cm3": 4.87, "volume_Å3_per_atom": 16.97, "magnetic_order": "none", "dimensions_of_bonding": 3, "is_polar": false, "nearest_neighbours_Å": {"Cu–Si": 2.59, "Ca–Cu": 3.02}, "neighbours": {"Ca": "9 Cu (3 at 3.02 and 6 at 3.09 Å), 3 Si at 3.11 Å and 4 Ca (1 at 3.15 and 3 at 3.23 Å)", "Cu": "2 Si at 2.59 Å, 4 Cu at 2.65 Å and 6 Ca (2 at 3.02 and 4 at 3.09 Å)", "Si": "6 Cu at 2.59 Å and 6 Ca at 3.11 Å [icosahedron]"}, "lowest_mixture_of_other_formulas": [{"formula": "Ca3Cu2Si2", "space_group": "Pbcm", "share_of_atoms": 0.5, "formation_energy_eV_per_atom": -0.43, "structure_is_by_analogy": true}, {"formula": "CaCu5", "space_group": "P6/mmm", "share_of_atoms": 0.429, "formation_energy_eV_per_atom": -0.115, "structure_is_from": "the Materials Project"}, {"formula": "Ca2Si", "space_group": "Pnma", "share_of_atoms": 0.071, "formation_energy_eV_per_atom": -0.544, "structure_is_from": "the Materials Project"}], "energy_above_that_mixture_meV_per_atom": 94}, "notes_on_the_results": {"notes": ["Another structure of this formula, one built by analogy with a form of Mg₂Cu₃Si, in space group P6_3/mmc, lies 54 meV per atom below the crystal. That structure has a formation energy of −0.263 eV per atom and 17.0 Å³ per atom, and is listed with 12 atoms in its primitive cell. On its own mesh of k-points, that structure's gap is zero in r²SCAN.", "No lower state came from starting with parallel or opposed spins."]}, "run_times": {"relaxation_and_ground_state": ["The learned potential PET-MAD, first guess at the structure, which DFT may not use (6 atoms): 9 s on 4 vCPUs (Intel Xeon).", "r²SCAN single point, 10 runs: from 8 s (6 atoms, 7×7×7 k-mesh, light settings) to 25 s (12 atoms, 200 k-points, spin-polarised, light settings) on 4 vCPUs (Intel Xeon), summing to 2.5 min.", "r²SCAN single point, 2 runs (12 atoms, 200 k-points, spin-polarised, light settings): 9 to 17 s each on 16 vCPUs.", "r²SCAN relaxation (6 atoms, 7×7×7 k-mesh, 6 steps): 15 s on 4 vCPUs (Intel Xeon).", "r²SCAN relaxation (6 atoms, 1,024 k-points, 5 steps): 13 s on 16 vCPUs (Intel Xeon).", "r²SCAN single point with band energies (6 atoms, 448 k-points, bands at 247 k-points): 19 s on 4 vCPUs (Intel Xeon).", "Together these used 23 vCPU-minutes."]}}